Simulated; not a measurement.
{"formula": "Lu2FeGa8", "space_group": "P4/mmm", "property": "magnetocrystalline anisotropy and orbital moments", "method": {"name": "r²SCAN with spin–orbit coupling, in the projected form, by second variation, summed by tetrahedra", "program": "dft", "known_error": "On 20 ferromagnetic metals in our tests, given their measured structures and orders, it had the measured easy direction for 16 and the anisotropy constant within a factor of two for 10, but another order can reverse its sign. r²SCAN has no unique form for spins that can tilt. On 60 random magnets with small cells, in the DFT code but with smearing, older PAW data and coarser k-meshes, the spin–orbit part in its multicollinear form, which we trust less, differed from the projected form's by a median of 21%, and had the other sign for 6. In the projected form, second variation came within 10% of self-consistent runs for 56 of the 58 of those that had both."}, "notes": ["In the calculated order, spins are opposed in all of the Fe–Fe pairs at 4.16 Å and in none at 5.88 Å. The real crystal's pattern can be another.", "The anisotropy is for 0 K, and includes the dipolar energy. We haven't tested the orbital moments against measurements.", "The remaining notes are on the crystal's structure and ground state.", "r²SCAN puts the magnetic metals Cr, Fe and Co too low in energy beside many of their compounds, so one that has been made can seem unstable, most of all where that element is among its competing phases.", "r²SCAN can give a metal moments that are too large, or that the real one lacks, and can choose the wrong order."], "structure": {"cell": {"a": 4.161, "c": 10.928}, "sites": [["Lu", "2g", 0, 0, 0.3088], ["Fe", "1a", 0, 0, 0], ["Ga", "2e", 0, 0.5, 0.5], ["Ga", "2h", 0.5, 0.5, 0.307], ["Ga", "4i", 0, 0.5, 0.1196]], "relaxed_in": "r²SCAN", "starting_structure": "a calculated one from the Materials Project"}, "values": {"anisotropy_constant_MJ_per_m3": -0.37, "anisotropy_energy_meV_per_magnetic_atom": -0.44, "easy_plane_at_right_angles_to": "c", "direction_is_clear_of_the_k_point_error": true, "orbital_moments_μB": {"spins along c": {"Fe": 0.055}, "spins along a": {"Fe": 0.074}}}, "ground_state": {"method": "r²SCAN", "program": "dft", "energy_above_hull_meV_per_atom": 4, "magnetic_order": "antiferromagnetic"}, "notes_on_the_results": {"notes": ["Spin–orbit coupling is added to the collinear state by second variation. In r²SCAN the spin moments within atomic spheres are Fe ±1.94 μB.", "The spins lie in the plane at right angles to c. Along c they cost 0.44 meV per magnetic atom more, so K = −0.374 MJ/m³, to within about 0.016 from the k-points and how they are summed.", "In meV per magnetic atom, the energy along a less that along c is made of −0.45 from spin–orbit coupling in second variation with smearing, +0.00 from removing the smearing and +0.01 from the dipolar fields between the atoms (without a sample's shape). Half the change in each element's spin–orbit energy is Lu −0.16, Fe −0.19, Ga −0.10. That splits what two elements cause together equally between them, and would add up to the first part if second order were exact.", "Orbital moments are means over a site's atoms, projected on orthogonalised (Löwdin) atomic orbitals, in second variation, and positive where parallel to the atom's spin.", "The dipolar part is summed over the spin density of the run without spin–orbit coupling. It leaves out each atom's field on itself, taking an atom to be all the points that lie nearest to it.", "In its projected form, r²SCAN sees the spin density only along the direction that is being tested, so a tilt of the spins away from that direction has no exchange field.", "The finest k-mesh has 1,176 points. The directions' energies are summed on it by tetrahedra, which have no smearing but converge more slowly with the k-mesh. The density, the spin and orbital moments and the elements' shares have a Gaussian smearing of 0.1 eV. The PAW data and the cutoff, of 561 eV, are the defaults of the DFT code."]}, "run_times": {"this_property": ["r²SCAN single point (22 atoms, 147 k-points, spin-polarised): 34 s on 8 vCPUs (Intel Xeon).", "NumPy and SciPy, dipolar sum over the spin density: 11 s on 8 vCPUs (Intel Xeon).", "r²SCAN single point with force-theorem magnetic anisotropy, continued from the converged state (22 atoms, 147 k-points, 1,176-point k-mesh for the non-self-consistent bands, spin-polarised): 8.2 min on 8 vCPUs (Intel Xeon).", "Together these used 72 vCPU-minutes."]}}